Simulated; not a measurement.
{"formula": "In4Se3S", "space_group": "P6_3mc", "property": "Seebeck coefficient against doping and temperature", "of": {"carriers": "holes"}, "method": {"name": "Boltzmann equation at a constant relaxation time, on HSE06's bands with spin–orbit coupling, as our own script fitted them to its levels and r²SCAN's", "program": "The DFT code and BoltzTraP2 26.3.1", "known_error": "In our tests on 16 doped crystals with gaps under 1 eV in r²SCAN, it missed 66 measured coefficients by 20 μV/K in the median, and nine in ten by under 70. Our checks add no k-points between the lines that a note describes, so a value can occasionally be off by several times what they show, above all where many bands cross near an edge, as in a supercell."}, "notes": ["Each mass is that of one parabolic band with as many holes and the same conductivity or Seebeck coefficient.", "The values without an axis are for grains of all orientations side by side.", "While one sign of carrier conducts, the coefficient depends on how the relaxation time changes with energy, and not on its length. The second set of values has scattering in proportion to the density of states, which in doped crystals missed measurements by more, nearly always falling short, and sometimes had the wrong sign.", "The highest power factor is sought among the dopings of 10¹⁷ to 10²¹ per cm³ that give the coefficient the carriers' own sign, and leave the Fermi level within 0.5 eV of the gap.", "Doping only moves the Fermi level in the static crystal's bands, which is crude at 10²¹ per cm³. Phonon drag and polarons are left out, and whether the crystal can be so doped or so heated isn't calculated."], "caution": "The crystal's structure or ground state is in some doubt; see the notes after the results.", "values": {"net_doping_per_cm3": [1e+18, 1e+19, 1e+20, 1e+21], "seebeck_coefficient_microvolt_per_K": {"300 K": [437, 244, null, 16], "600 K": [524, 328, 144, 28], "900 K": [576, 379, 190, 46]}, "seebeck_coefficient_with_scattering_by_density_of_states_microvolt_per_K": {"300 K": [387, 197, null, -1], "600 K": [475, 279, null, 1], "900 K": [522, 328, 141, null]}, "seebeck_coefficient_by_axis_microvolt_per_K": {"a": {"300 K": [457, 264, 106, 30], "600 K": [558, 362, 179, 57], "900 K": [616, 420, 230, 82]}, "c": {"300 K": [434, 241, null, 10], "600 K": [517, 320, null, null], "900 K": [null, null, null, null]}}, "conductivity_over_relaxation_time_1e18_per_ohm_m_s": {"300 K": [0.08, 0.78, 6.7, 40], "600 K": [0.068, 0.67, null, 37], "900 K": [null, null, null, 34]}, "conductivity_over_relaxation_time_by_axis_1e18_per_ohm_m_s": {"a": {"300 K": [0.017, 0.17, 1.8, 20], "600 K": [0.018, 0.18, 1.8, 20], "900 K": [0.018, 0.18, 1.9, 19]}, "c": {"300 K": [0.21, 2.0, 17, 80], "600 K": [0.17, 1.7, null, 72], "900 K": [null, null, null, null]}}, "undoped_seebeck_coefficient_microvolt_per_K": {"600 K": -449, "900 K": -316}, "undoped_seebeck_coefficient_with_scattering_by_density_of_states_microvolt_per_K": {"600 K": -1008, "900 K": -682}, "undoped_seebeck_coefficient_by_axis_microvolt_per_K": {"a": {"600 K": -900, "900 K": -607}, "c": {"600 K": null, "900 K": null}}, "undoped_conductivity_over_relaxation_time_1e18_per_ohm_m_s": {"600 K": 1.9e-05, "900 K": 0.0018}, "undoped_conductivity_over_relaxation_time_by_axis_1e18_per_ohm_m_s": {"a": {"600 K": 1.4e-05, "900 K": 0.0014}, "c": {"600 K": 2.9e-05, "900 K": null}}, "undoped_carriers_of_each_sign_per_cm3": {"600 K": 77000000000000.0, "900 K": 8400000000000000.0}, "fermi_level_below_the_valence_band_top_eV": {"300 K": [-0.07, 0.0, 0.1, 0.43], "600 K": [-0.2, -0.07, 0.08, 0.42], "900 K": [-0.35, -0.16, 0.04, 0.41]}, "conductivity_mass_in_electron_masses": {"300 K": [0.35, 0.36, 0.42, 0.7], "600 K": [0.42, 0.42, null, 0.76], "900 K": [null, null, null, 0.83]}, "seebeck_mass_in_electron_masses": {"300 K": [0.65, 0.65, null, 0.54], "600 K": [0.64, 0.64, 0.62, null], "900 K": [0.63, 0.63, 0.63, 0.52]}, "highest_power_factor_over_relaxation_time_1e10_W_per_m_K2_s": {"300 K": null, "600 K": null, "900 K": null}, "doping_at_that_power_factor_per_cm3": {"300 K": null, "600 K": null, "900 K": null}, "seebeck_coefficient_at_that_power_factor_microvolt_per_K": {"300 K": null, "600 K": null, "900 K": null}, "gap_of_these_bands_eV": 1.25}, "structure": {"cell": {"a": 3.981, "c": 33.458}, "sites": [["In", "2a", 0, 0, 0], ["In", "2a", 0, 0, 0.0834], ["In", "2b", "1/3", "2/3", 0.2467], ["In", "2b", "1/3", "2/3", 0.3299], ["Se", "2a", 0, 0, 0.2083], ["Se", "2a", 0, 0, 0.3684], ["Se", "2b", "1/3", "2/3", 0.9615], ["S", "2b", "1/3", "2/3", 0.1164]], "relaxed_in": "r²SCAN+rVV10", "starting_structure": "a calculated one, made by putting other elements into a structure from the Materials Project or the Crystallography Open Database and relaxing it with the learned potential PET-OMat"}, "ground_state": {"method": "r²SCAN+rVV10", "program": "dft", "energy_above_hull_meV_per_atom": 8, "magnetic_order": "none"}, "notes_on_the_results": {"notes": ["The bands are r²SCAN's, corrected by a fit to HSE06's own levels at 35 k-points. Near the edges the fit misses a point that is left out of it by about 1 meV, on average.", "The bands have a gap of 1.25 eV, against a gap of 0.92 eV in r²SCAN with spin–orbit coupling.", "The sums count the calculated bands' states within 1.2 eV of the band edges, with BoltzTraP2's limit on the Fermi function's argument (fd._FD_XMAX) set to 60. For the second set, our script finds the mean squared velocity at each energy in bins of 0.005 meV, on up to eight randomly shifted k-meshes.", "BoltzTraP2 interpolated the bands from 203 k-points that symmetry leaves distinct, and misses further points near the edges by about 2 meV. The crystal's lattice planes lie up to 33.5 Å apart, so each k-point near a band edge was put on a line of 16 across the zone, at right angles to those planes. As a check, the sums were repeated with lines of half as many, and with a Fourier series that is smoother from one line to the next, each time with other random shifts. That changes the given tables of Seebeck coefficients and conductivities by 5% or less, with a coefficient's size taken as at least 86 μV/K and at most 500. Any that it changes by over 5%, or doesn't give, is null, as is an axis's coefficient wherever its conductivity is. So is any mass or power factor that rests on one, or itself changes by over 10%, or whose best doping isn't settled.", "The undoped values hang on the gap, and the coefficient above all on the assumption that electrons and holes have the same relaxation time. At 600 and 900 K they hold only for a perfect crystal, since a real one's defects can outnumber so few carriers. At 300 K so few carriers cross the gap that they aren't given.", "The remaining notes are on the crystal's structure and ground state.", "At its size, the gap in r²SCAN+rVV10 is typically 20 to 40% too narrow, by our tests, and can be under half the real one."]}, "run_times": {"this_property": ["r²SCAN single point, 2 runs (16 atoms): 11 s (36 k-points) and 40 s (200 k-points) on 4 vCPUs.", "r²SCAN single point with band energies, 2 runs (16 atoms, 64 k-points): 54 s (bands at 52 k-points) and 68 s (bands at 3 k-points) on 4 vCPUs.", "r²SCAN+SOC single point with band energies, 7 runs (16 atoms, 64 k-points): from 20 s (bands at 5 k-points) to 4.2 min (bands at 66 k-points) on 16 vCPUs, summing to 11 min.", "Gaussian-process model of a hybrid's correction to the bands, 3 runs: 1 to 2 s each on 4 vCPUs (Intel Xeon), summing to 4 s.", "HSE06+SOC single point with band energies, 5 runs (16 atoms, 25 k-points, bands at 6 k-points, light settings): 6.9 to 9.7 min each on 16 vCPUs, summing to 43 min.", "BoltzTraP2, band interpolation and Boltzmann transport, 3 runs (16 atoms, 30 bands): from 30 s (119 irreducible k-points) to 2.3 min (203 irreducible k-points) on 4 vCPUs (Intel Xeon), summing to 4.5 min.", "Together these used 15 vCPU-hours."]}}